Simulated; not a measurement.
{"material": "amorphous Al₆₁Si₂₁Ti₁₈ oxide", "family": "silicate glasses and oxynitrides", "design": {"base": "Al", "second": "Ti", "second_percent": 18, "third": "Si", "third_percent": 21, "fourth": null, "fourth_percent": 0, "nitrogen": 0}, "nominal_atomic_percent": {"Al": 22.63, "O": 62.89, "Si": 7.79, "Ti": 6.68}, "method": "One cell of this glass, which learned potentials quenched from the melt and DFT then relaxed. One cell's values scatter about the glass's. Springs kept the hot anions from pairing. So fast a quench leaves more disorder than a real glass has, and the composition may really crystallise or unmix. VASP then calculated the cells in r²SCAN+rVV10 at one k-point, without spin. A cell counts as relaxed if no force is over 0.15 eV/Å. A learned potential proposes how the ions follow a strain or a field, and directions in which it slides are pinned. That can leave one cell's modulus a fifth too high. The moduli are Voigt's averages, an upper bound. Neighbours are counted within 1.32 times the cation's usual distance to its three nearest anions, and their means are over the cations. The mean bond length averages each kind of bond's median. The formation energy is from the elements' crystals and molecules, whose runs had their own cutoff and k-meshes, with no correction. The electrons' responses are plain r²SCAN's. The spectrum is of independent electrons on a finer mesh, with the empty bands raised by HSE06's shift. Tauc's line is fitted where α is 30,000 to 200,000 per cm, and no gap is given where it ends well below the cells' lowest transitions. The index is at 633 nm, from ε∞ in a finite field, with that spectrum's dispersion.", "check_against_measurements": {"summary": "Against measurements on dense films and bulk glasses of oxides and oxynitrides, this method's mean error, and its root-mean-square error in a change, were: density 1% low and 5% (45 cases); Young's modulus 18% low and 21% (29 cases); index 1% high and 3% (34 cases); dielectric constant κ 3% low and 37% (76 cases); Tauc gap 13% low and 23% (31 cases, and 1 with no value). Over amorphous materials of all sorts, they were 1% high and 2% for 50 bond lengths, and 1% high and 13% for 53 coordination numbers. No formation energy or thermal conductivity was compared.", "properties": {"density": {"bar": "met", "least_change_taken_as_resolved": "12%"}, "Young's modulus": {"bar": "missed, with an error in a change of 21% (23% among films), against a bar of 11% and 64% for predicting no change", "least_change_taken_as_resolved": "26%"}, "refractive index": {"bar": "missed, with an error in a change of 4.1% among films, against a bar of 3.5% and 19% for predicting no change", "least_change_taken_as_resolved": "7%"}, "dielectric constant κ": {"bar": "missed, with an error in a change of 37% (45% among films), against a bar of 15% and 90% for predicting no change", "least_change_taken_as_resolved": "45%"}, "Tauc gap": {"bar": "missed, with an error in a change of 23%, against a bar of 9% and 39% for predicting no change", "least_change_taken_as_resolved": "26%"}, "mean bond length": {"bar": "missed, with an error in a change of 2.7% among films, against a bar of 2% and 22% for predicting no change", "least_change_taken_as_resolved": "4%"}, "mean coordination number": {"bar": "missed, with an error in a change of 13% (15% among films), against a bar of 10% and 69% for predicting no change", "least_change_taken_as_resolved": "17%"}}}, "atoms_in_the_cell": {"Al": 22, "O": 61, "Si": 8, "Ti": 6}, "density_g_per_cm3": 3.116, "youngs_modulus_gpa": 120.614, "mean_coordination": 4.694, "mean_bond_length_angstrom": 1.795, "formation_energy_ev_per_atom": -3.156, "bulk_modulus_gpa": 85.25, "shear_modulus_gpa": 47.704, "failures": [], "structure_from_the_learned_potential": {"cubic_cell_side_angstrom": 10.382, "positions_angstrom": {"Al": [[0.996, 2.841, 9.554], [5.373, 3.56, 8.756], [1.436, 8.793, 3.32], [2.018, 10.141, 5.784], [0.241, 0.345, 1.186], [2.213, 5.465, 4.998], [9.163, 9.39, 5.248], [6.221, 6.274, 8.671], [6.408, 4.988, 3.334], [1.214, 6.531, 1.834], [8.876, 5.23, 1.543], [6.321, 8.252, 3.494], [4.926, 3.726, 5.579], [8.181, 10.131, 2.329], [0.881, 3.256, 2.057], [3.767, 6.268, 2.325], [0.154, 1.135, 4.177], [8.89, 7.024, 3.695], [5.97, 1.689, 3.869], [5.299, 1.106, 6.684], [8.334, 3.385, 8.889], [2.919, 2.486, 4.305]], "O": [[7.241, 1.279, 2.55], [5.312, 2.739, 10.32], [6.791, 9.022, 1.658], [4.422, 4.984, 9.122], [1.757, 1.357, 4.985], [2.288, 5.872, 3.267], [7.04, 6.624, 3.807], [8.447, 9.154, 6.89], [7.497, 6.662, 7.5], [0.104, 2.971, 3.661], [0.232, 7.491, 3.105], [2.547, 3.522, 10.258], [1.79, 5.507, 8.835], [4.476, 1.888, 4.896], [0.338, 7.201, 0.237], [9.258, 0.914, 5.441], [3.448, 0.8, 0.722], [9.217, 7.466, 5.434], [1.328, 9.711, 7.295], [4.377, 8.826, 0.154], [1.535, 1.649, 8.458], [7.415, 4.241, 1.883], [6.89, 4.434, 8.708], [10.056, 3.889, 8.976], [9.686, 0.723, 2.711], [5.011, 2.792, 7.218], [9.322, 9.482, 1.036], [6.287, 6.958, 10.341], [9.674, 0.339, 8.814], [8.161, 2.124, 7.632], [5.447, 9.934, 3.915], [5.338, 5.354, 6.003], [1.601, 10.21, 2.217], [7.825, 8.808, 9.435], [2.443, 7.989, 1.974], [5.008, 7.589, 2.326], [9.988, 7.114, 7.941], [5.086, 2.194, 2.355], [8.751, 3.456, 5.522], [8.088, 9.056, 3.821], [8.518, 6.955, 1.88], [2.502, 2.801, 2.591], [4.951, 7.184, 7.818], [1.314, 9.904, 10.045], [0.302, 4.843, 1.51], [6.27, 3.53, 4.348], [4.018, 10.221, 6.284], [8.783, 5.751, 10.155], [9.125, 5.199, 3.553], [6.21, 0.317, 7.983], [0.489, 2.1, 0.743], [6.793, 1.346, 5.543], [4.855, 4.987, 2.597], [2.884, 5.939, 0.781], [3.178, 3.988, 5.141], [2.835, 9.106, 4.491], [5.152, 7.908, 5.222], [7.971, 2.361, 10.32], [0.471, 9.649, 4.681], [0.598, 4.944, 5.417], [3.006, 6.651, 5.978]], "Si": [[0.875, 0.185, 8.562], [4.575, 6.717, 6.348], [2.981, 5.076, 9.81], [8.207, 2.03, 6.036], [4.381, 9.322, 4.966], [5.645, 8.118, 0.868], [8.716, 7.476, 6.993], [9.849, 4.203, 4.598]], "Ti": [[2.769, 9.467, 0.768], [8.828, 7.812, 0.314], [6.794, 2.602, 1.235], [0.032, 5.917, 9.203], [3.815, 2.428, 1.143], [7.896, 10.235, 8.399]]}}, "structure_relaxed_by_dft": {"cubic_cell_side_angstrom": 10.351, "positions_angstrom": {"Al": [[1.03, 2.821, 9.512], [5.385, 3.54, 8.736], [1.44, 8.771, 3.299], [2.007, 10.086, 5.769], [0.252, 0.35, 1.181], [2.211, 5.463, 4.976], [9.138, 9.356, 5.255], [6.133, 6.243, 8.665], [6.398, 4.942, 3.289], [1.233, 6.523, 1.813], [8.866, 5.215, 1.539], [6.301, 8.22, 3.489], [4.915, 3.721, 5.578], [8.174, 10.085, 2.329], [0.881, 3.248, 2.053], [3.785, 6.211, 2.286], [0.158, 1.129, 4.173], [8.862, 7.014, 3.679], [5.947, 1.637, 3.869], [5.254, 1.108, 6.664], [8.326, 3.356, 8.883], [2.908, 2.474, 4.306]], "O": [[7.246, 1.264, 2.58], [5.323, 2.75, 10.308], [6.767, 8.998, 1.689], [4.455, 4.995, 9.072], [1.752, 1.346, 4.987], [2.317, 5.857, 3.244], [7.007, 6.582, 3.772], [8.363, 9.135, 6.872], [7.405, 6.638, 7.485], [0.1, 2.958, 3.655], [0.239, 7.464, 3.097], [2.559, 3.544, 10.183], [1.81, 5.536, 8.752], [4.459, 1.873, 4.906], [0.364, 7.162, 0.22], [9.234, 0.904, 5.433], [3.347, 0.897, 0.633], [9.171, 7.428, 5.441], [1.306, 9.634, 7.27], [4.402, 8.892, 0.183], [1.531, 1.622, 8.403], [7.429, 4.194, 1.873], [6.898, 4.404, 8.695], [10.051, 3.86, 8.944], [9.674, 0.709, 2.705], [4.988, 2.793, 7.204], [9.304, 9.454, 1.017], [6.209, 6.908, 10.334], [9.628, 0.316, 8.77], [8.135, 2.103, 7.627], [5.445, 9.92, 3.917], [5.304, 5.348, 6.029], [1.625, 10.219, 2.224], [7.769, 8.771, 9.423], [2.42, 7.993, 1.936], [4.972, 7.568, 2.339], [9.885, 7.149, 7.983], [5.072, 2.108, 2.348], [8.719, 3.452, 5.521], [8.084, 8.999, 3.814], [8.506, 6.946, 1.848], [2.502, 2.816, 2.597], [4.89, 7.217, 7.823], [1.298, 9.874, 10.02], [0.322, 4.836, 1.501], [6.234, 3.515, 4.331], [3.981, 10.179, 6.281], [8.772, 5.707, 10.116], [9.103, 5.189, 3.532], [6.152, 0.34, 7.987], [0.501, 2.103, 0.732], [6.767, 1.329, 5.543], [4.874, 4.914, 2.471], [2.892, 5.941, 0.749], [3.172, 3.984, 5.125], [2.832, 9.078, 4.459], [5.153, 7.892, 5.22], [7.963, 2.292, 10.294], [0.471, 9.61, 4.668], [0.599, 4.941, 5.405], [2.981, 6.662, 5.954]], "Si": [[0.861, 0.159, 8.527], [4.545, 6.723, 6.353], [2.993, 5.096, 9.736], [8.18, 2.017, 6.03], [4.366, 9.296, 4.955], [5.631, 8.103, 0.883], [8.625, 7.46, 6.99], [9.817, 4.193, 4.589]], "Ti": [[2.775, 9.485, 0.768], [8.853, 7.783, 0.276], [6.794, 2.555, 1.242], [0.04, 5.881, 9.151], [3.815, 2.47, 1.148], [7.83, 10.217, 8.403]]}}, "run_times": ["melt and quench on the learned potential PET-MAD-S 1.6 (with VASP's single points, to correct its pressure), 6 runs (97 to 102 atoms): 5,914 to 6,830 s each on 4 vCPUs (AMD EPYC).", "r²SCAN+rVV10 relaxation in VASP, 6 runs (97 to 102 atoms): 460 to 1,266 s each on 16 vCPUs (AMD EPYC).", "r²SCAN response to a field in VASP, 4 runs (97 to 102 atoms): 921 to 1,720 s each on 16 vCPUs (AMD EPYC, Intel Xeon).", "r²SCAN+rVV10 force constants in VASP, 4 runs (97 to 102 atoms): 472 to 968 s each on 16 vCPUs (AMD EPYC, Intel Xeon).", "r²SCAN+rVV10 elastic constants in VASP, 6 runs (97 to 102 atoms): 925 to 1,342 s each on 16 vCPUs (AMD EPYC).", "HSE06 levels in VASP, 4 runs (97 to 102 atoms): 122 to 226 s each on 16 vCPUs (AMD EPYC).", "r²SCAN optical spectrum in VASP, 4 runs (97 to 102 atoms): 384 to 673 s each on 16 vCPUs (AMD EPYC)."]}